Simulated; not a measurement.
{"formula": "MnGeO", "space_group": "Pmn2_1", "property": "magnetic ground state among collinear orders", "method": {"name": "r²SCAN", "program": "dft", "known_error": "On oxides and halides that come out as metals without a U in our tests, it told rightly whether a magnet has a net moment or is an antiferromagnet in 25 of 44, and gave moments to 32 of 38 that have no magnetic order. Its competing phases and elements may have used any of our builds. Put on one zero, their energies agreed within 0.13 meV per atom in nine of ten, but about one magnetic run in fifty ended in another state."}, "notes": ["The moments are spins alone, and a site's is that within a sphere whose radius is about 0.4 of its atom's shortest bond.", "Plain r²SCAN's moments in the antiferromagnetic metals that we tested were about right where the measured ones are large, but 1 to 2 μB too high where those are about 2 μB or less. Plain r²SCAN also gives moments, small or large, to many metals that have no magnetic order.", "Without a U, r²SCAN can turn an insulating oxide or halide with moments into a metal.", "r²SCAN's large moments on Mn made several metals' volumes over 5% too large in our tests."], "caution": "Some of these results are doubtful; see the notes after them.", "values": {"magnetic_order": "antiferromagnetic", "kind_of_order_is_decided_in_this_method": true, "net_moment_μB_per_formula_unit": 0.0, "site_moments_μB": {"Mn": [3.6, -3.6], "Ge": [0.06, -0.06]}, "list_of_orders": [{"order": "the ground state's order (spins opposed in none of the Mn–Mn pairs at 3.05 Å, all at 3.52 Å, none at 4.61 Å and all at 5.77 Å)", "energy_meV_per_magnetic_atom": -14.2}, {"order": "parallel spins", "energy_meV_per_magnetic_atom": 0}, {"order": "spins opposed in none of the Mn–Mn pairs at 3.05 Å, half at 3.52 Å, half at 4.61 Å and none at 5.77 Å", "energy_meV_per_magnetic_atom": 12.6}, {"order": "spins opposed in all of the Mn–Mn pairs at 3.05 Å, half at 3.52 Å, half at 4.61 Å and none at 5.77 Å", "energy_meV_per_magnetic_atom": 18.8}]}, "structure": {"cell": {"a": 3.023, "b": 5.806, "c": 4.674}, "sites": [["Mn", "2a", 0, 0.1841, 0], ["Ge", "2a", 0, 0.6376, 0.096], ["O", "2a", 0, 0.8686, 0.7958]], "relaxed_in": "r²SCAN", "starting_structure": "a calculated one from the Alexandria database"}, "ground_state": {"method": "r²SCAN", "program": "dft", "energy_above_hull_meV_per_atom": 272}, "notes_on_the_results": {"notes": ["By their coarse meshes of k-points, the list's energies can be several meV off.", "Spins are parallel out to 3.02 Å, and opposed in all of the Mn–Mn pairs at 3.51 Å and in none at 4.60 Å. The spins form (010) layers 2.1 to 3.7 Å apart, two up and two down.", "This is the lowest state found from 11 collinear starts. The list's distances and energies, per Mn, are from rougher runs with fewer k-points, on the structure relaxed from parallel spins. With the two compared states relaxed and with the full k-points, this state lies 18.3 meV per Mn below parallel spins. The list leaves out further states, from +23 up."]}}